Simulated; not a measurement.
{"step": "Si2Cl6* → 2 SiCl3*", "covered_by": "CH2CHCH2*, 6 in the cell, or 5.4 a nm²", "face": "CoSi₂(111)", "about": "Part of a network of reactions for the thermal atomic layer deposition of CoSi2 on itself. The slab was cut from the crystal at rev-vdW-DF2's lattice (a = 5.349 Å), and is 10.7 Å thick, with its lowest 50% of atoms held and Si outermost. In rev-vdW-DF2 it had the lowest surface energy of 18 endings of 9 low-index faces that aren't polar, each in its smallest cell, at chemical potentials midway between those of the film's equilibria with its two neighbouring solids. In rev-vdW-DF2's tests of this slab with Cl, CO and an adatom, a finer k-mesh than the energies' moved an energy of adsorption by up to 0.02 eV (1.6%), a wider cell (where the site was the same) by 0.01 eV (1.2%), and more held layers by 0.09 eV (7.5%), where the percentages are of those energies' mean size.", "method": "Plane-wave PAW DFT in our DFT code. rev-vdW-DF2 made the structures and vibrations, from starts that learned potentials proposed, and r²SCAN+rVV10, optB88-vdW and RPBE are single points on those structures. optB88-vdW is close kin to rev-vdW-DF2, so their agreement shows little. RPBE has no dispersion, so it binds large fragments too weakly, to the slab and to each other. A star marks what is adsorbed. Energies are electronic, with no zero-point energy unless they say so. PET-MAD ran with D3 dispersion. The slab is Co36Si72, with its lowest 54 atoms held, in a cell of 1.12 nm² by 32.5 Å, with a dipole correction. Its k-mesh is 2×2 shifted for structures and 3×3 shifted for energies, which are extrapolated from a Gaussian smearing of 0.2 eV. Each energy had a search for lower electronic states. rev-vdW-DF2's also tested for a magnet, and the other methods have spin only where it found one. In a bond or a structure the slab's atoms are marked (s) and the layer's (l), and z is from the slab's highest atom under the layer alone. Atoms count as bonded within 1.22 times the sum of their covalent radii plus 0.1 Å, and hollows of different stacking aren't told apart. Wavenumbers are with the slab held still, so by the reduced mass the stretch of a bond to one of its atoms is too low, by up to about half where that atom is much the lighter. The layer is held still too, so the stretch of a heavy atom's bond to one of its light atoms can be several times too low. The layer's copies are spectators, and whatever the equation names is added to them. Every structure has that same count, which stay whole on the slab but are arranged anew, and its energy is taken against the layer alone, as its own search arranged it, which needn't be the lowest way. What is added can squeeze the spectators into the rest of a small cell, which can cost more than on a wide face at this coverage. Only a metal atom that is added, bare or in a complex, may bond to spectators, and not if one of its ligands is their like. Any other bond to one counts as another species, and so as another step. Whether such a layer would form, or last at a process's temperature, isn't tested here. Each reactant and product is at its lowest found, in a cell of its own with the whole layer. But Si2Cl6* was sought by landing the free molecule, so a lower form may lie behind a barrier. A path may pass through such a form, and the values still count from the given one.", "the_layer_alone_in_rev-vdW-DF2": {"copies_by_their_bonds": {"C to 1 Si": 3, "C to 1 Co; C to 1 Si (×2)": 2, "C to 1 Si (×2)": 1}, "it_rebuilds_the_face": "It moves atoms of the slab by up to about 0.9 Å."}, "search": "The learned potential PET-MAD began 36 scans and 80 guesses with the bonds half made, and refined the lowest. DFT tried 1 of its lowest paths, and a lower one may exist. Moves between sites, of the spectators too, are taken to be faster than the step.", "known_errors": ["Against 15 barriers of small molecules on Ru, Rh, Ir and NiAl, derived from measurements (three are those of functionals that match molecular beams, one of them RPBE), the mean absolute error was 0.41 eV (46% of the mean size) in rev-vdW-DF2, 0.50 (55%) in r²SCAN+rVV10, 0.35 (39%) in optB88-vdW and 0.16 (18%) in RPBE. On average rev-vdW-DF2 put the 7 from the gas 0.56 eV (77%) too low, the 5 splittings on the surface 0.29 eV (31%) too low and the 3 recombinations 0.28 eV (22%) too high. In rev-vdW-DF2, 29 differences between them of over 0.2 eV (0.87 on average) were 58% off, and 86% had the right sign. So rev-vdW-DF2 missed our pass mark (0.2 eV and 25%, with differences under 50% off and 85% right in sign). RPBE met it. Trends between faces are barely tested. No measured case had a halogen, a precursor or a large ligand, or was on Mo or a silicide.", "That check is of clean faces. Among spectators only two values were checked, water's binding among O on Ru and CO's barrier to burning among O on Rh (with 0.44 of a layer, against the measured 0.5), and the mean absolute error was 0.18 eV (20% of the mean size) in rev-vdW-DF2, 0.33 (37%) in r²SCAN+rVV10, 0.18 (21%) in optB88-vdW and 0.27 (30%) in RPBE. These are too few for a pass.", "A lower arrangement may exist. A fragment that is no step's reactant has seldom had such a start.", "Of 161 random states and tops on covered faces, a search twice as long from another seed found one lower by over 0.1 eV for 29 (18%), by 1.12 eV at most, and only a higher one for 25. It found one for 1 of the 2 that had none.", "In 14 random cases with no spin in the narrower cells, VASP's r²SCAN+rVV10 gave the saddles' heights over their two ends within 0.008 eV of this program's on average (1.0% of their mean size), and 0.04 eV at worst."], "outcome": "On the lowest proposed path DFT found no saddle, and its products relaxed straight back to the reactants. The path may rise further, so the barrier is a lower bound for it. The top is no stationary point: DFT relaxed it with its reacting coordinates held where PET-MAD's path was highest, and with springs on any other bond within the adsorbate that was about to part.", "top_above_the_reactants_eV": {"covered": {"rev-vdW-DF2": 2.38, "r²SCAN+rVV10": 2.69, "optB88-vdW": 2.28, "RPBE": 2.54, "range": "0.41 eV, 17% of their mean size (0.41 eV without RPBE)"}}, "top_above_the_free_molecule_eV": {"covered": {"rev-vdW-DF2": 1.79, "r²SCAN+rVV10": 2.06, "optB88-vdW": 1.44, "RPBE": 2.98, "range": "1.54 eV, 74% of their mean size (0.62 eV without RPBE)", "signs": "agree"}}, "rates": {"about": "By transition-state theory, at kT/h over the highest in free energy of the top and the two sides, with no tunnelling, diffusion or count of equivalent paths. Where two fragments meet, a constant is per site, and is to be multiplied by both coverages. The adsorbate's atoms vibrate harmonically on a rigid slab, with imaginary modes and those under 50 cm⁻¹ raised to that, which understates the entropy of what is loosely bound. They leave out the layer's own vibrations and the entropy of its arrangements. The products apart have no energy here, so no rise to them is counted.", "°C": [200, 300, 400], "forward": {"rev-vdW-DF2_zero_point_change_to_the_top_eV": -0.08, "rev-vdW-DF2_prefactor_over_the_top_at_300_°C_per_s": "1.0e+14", "log10_rate_constant_per_s": {"rev-vdW-DF2": [-10.6, -6.2, -3.1], "r²SCAN+rVV10": [-13.9, -8.9, -5.4], "optB88-vdW": [-9.6, -5.4, -2.4], "RPBE": [-12.3, -7.6, -4.3], "range": [4.3, 3.5, 3.0], "range_without_RPBE": [4.3, 3.5, 3.0]}}, "from_the_gas": {"about": "Of an ideal gas that is trapped at every collision, and then either leaves or takes this step, on 15 sites a nm². It assumes a free way to where the path begins, which may be a ready hole in the layer, so the real chance may be orders of magnitude lower.", "collisions_per_site_and_s_at_10_Pa": [4900.0, 4500.0, 4100.0], "log10_chance_per_collision_if_the_way_in_is_free": {"rev-vdW-DF2": [-22.0, -18.5, -16.0], "r²SCAN+rVV10": [-24.9, -20.9, -18.1], "optB88-vdW": [-18.3, -15.4, -13.4], "RPBE": [-34.7, -29.0, -25.0], "range": [16.4, 13.6, 11.6], "range_without_RPBE": [6.6, 5.5, 4.7]}}}, "in_rev-vdW-DF2": {"apart": {"Si2Cl6*": "it lies clear of the slab"}, "along_the_path": {"before": {"eV_against_the_top_on_the_structures_mesh": -2.35, "parting_Si2–Si5_Å": 2.35, "bonded": "it lies clear of the slab"}, "top": {"eV_against_the_top_on_the_structures_mesh": 0.0, "parting_Si2–Si5_Å": 4.2, "bonded": "it lies clear of the slab"}}, "at_the_top": {"bonds_to_the_slab_Å": "none, and the nearest contact is 4.94 Å", "own_bonds_Å": {"Cl1–Si2": 2.07, "Si2–Cl3": 2.09, "Si2–Cl4": 2.06, "Si5–Cl6": 2.13, "Si5–Cl7": 2.16, "Si5–Cl8": 2.18}, "bader_charge_e": -0.55, "bader_charges_e": {"Cl1": -0.7, "Si2": 2.06, "Cl3": -0.71, "Cl4": -0.69, "Si5": 1.67, "Cl6": -0.72, "Cl7": -0.72, "Cl8": -0.72}, "work_function_eV": {"the_layer_alone": 3.93, "with_it": 5.43}, "moment_of_the_cell_μB": 0.63, "wavenumbers_cm-1": "47i 24 25 27 34 37 43 48 52 57 61 69 144 151 153 156 195 198 316 384 405 445 517 541", "to_the_nearest_spectators_Å": ["Cl8–H(l) 2.65", "Cl6–H(l) 2.78", "Cl8–H(l) 2.84"], "structure_Å": "Cl1 0.00 0.00 5.57; Si2 1.80 0.61 6.39; Cl3 3.15 0.91 4.82; Cl4 1.53 2.41 7.36; Si5 3.18 -3.34 5.95; Cl6 3.43 -5.40 6.40; Cl7 4.93 -2.89 4.77; Cl8 1.62 -3.42 4.43; H(l) 3.28 -3.89 2.42; H(l) 5.64 -6.05 4.83; H(l) 0.93 -6.16 4.10"}}, "notes": ["The clean face's top is no saddle.", "The two faces' tops are bound in unlike ways, so their difference includes a change of path.", "In RPBE the reactant lies above the free molecule at this structure, so barriers and rates from that state mean little there."], "notes_on_the_results": {"doubts": ["Si2Cl6*, with the layer, moves an atom of the slab by about 0.87 Å, so it doesn't simply lie on the face as that was cut.", "The top, with the layer, moves an atom of the slab by about 0.88 Å, so it doesn't simply lie on the face as that was cut."]}, "run_times": ["a search for a fragment's layers with the learned potential PET-MAD (196 atoms): 9,457 s on 16 vCPUs (AMD EPYC).", "anneals by molecular dynamics, and relaxations with a learned potential, and not DFT (156 atoms): 108 s on one shared H100.", "relaxations with a learned potential, and not DFT (156 atoms): 2 s on one shared H100.", "rev-vdW-DF2 relaxation of a slab in our DFT code, 4 runs (156 atoms): 183 to 424 s each on 16 vCPUs (AMD EPYC).", "rev-vdW-DF2 single point on a slab in our DFT code, with a search for lower electronic states, 4 runs (156 to 164 atoms): 53 to 923 s each on 16 vCPUs (AMD EPYC, Intel Xeon).", "a search for a fragment's poses with the learned potential PET-MAD (116 atoms): 670 s on 16 vCPUs (AMD EPYC).", "a search for a step's saddles with the learned potential PET-MAD, 2 runs (116 to 164 atoms): 2,787 to 9,417 s each on 16 vCPUs (AMD EPYC, Intel Xeon).", "a search for a fragment's poses among spectators with the learned potential PET-MAD (164 atoms): 3,134 s on 16 vCPUs (Intel Xeon).", "rev-vdW-DF2 search for a saddle and its ends in our DFT code, with the learned potential PET-MAD choosing the steps, 2 runs (164 atoms): 1,064 to 2,826 s each on 16 vCPUs (AMD EPYC, Intel Xeon).", "r²SCAN+rVV10 single point on a slab in our DFT code, with a search for lower electronic states (156 atoms): 336 s on 16 vCPUs (Intel Xeon).", "optB88-vdW single point on a slab in our DFT code, with a search for lower electronic states (156 atoms): 103 s on 16 vCPUs (Intel Xeon).", "RPBE single point on a slab in our DFT code, with a search for lower electronic states (156 atoms): 78 s on 16 vCPUs (Intel Xeon).", "r²SCAN+rVV10 single point on a slab in our DFT code, with a search for lower electronic states, 2 runs (164 atoms): 342 to 394 s each on 32 vCPUs (AMD EPYC).", "optB88-vdW single point on a slab in our DFT code, with a search for lower electronic states, 2 runs (164 atoms): 311 to 854 s each on 32 vCPUs (Intel Xeon).", "RPBE single point on a slab in our DFT code, with a search for lower electronic states, 2 runs (164 atoms): 209 to 267 s each on 32 vCPUs (AMD EPYC).", "rev-vdW-DF2 force constants of an adsorbate by finite differences in our DFT code, 4 runs (164 atoms): 433 to 1,187 s each on 16 vCPUs (AMD EPYC, Intel Xeon).", "rev-vdW-DF2 single point on a slab in our DFT code, with a search for lower electronic states (164 atoms): 384 s on 32 vCPUs (Intel Xeon)."]}